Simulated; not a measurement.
{"formula": "HfPt3Al", "space_group": "C2/m", "property": "plasma frequency and Fermi velocity", "method": {"name": "r²SCAN", "program": "The DFT code and BoltzTraP2 26.3.1", "known_error": "In our tests on 28 metals, its plasma frequencies missed the measured ones by 13% in the median and were mostly too high, most of all in the magnets Fe and FeSn, at 1.7 and 2.6 times the measured."}, "notes": ["BoltzTraP2 interpolated the bands from 894 irreducible k-points. The sums over the Fermi surface are at 300 K, without spin–orbit coupling. The plasma frequency is Drude's, unscreened. All electrons are taken to have one mean free path λ, which isn't calculated. Correlations that make electrons heavier are left out."], "values": {"plasma_frequency_eV": 3.76, "rms_fermi_velocity_1e5_m_per_s": 5.35, "resistivity_times_mean_free_path_1e-16_ohm_m2": 19.9, "lowest_plasma_frequency_eV": 2.97, "highest_plasma_frequency_eV": 4.32, "resistivity_times_mean_free_path_along_best_axis_1e-16_ohm_m2": 15.9, "resistivity_times_mean_free_path_along_worst_axis_1e-16_ohm_m2": 30.3}, "structure": {"cell": {"a": 13.165, "b": 4.718, "c": 5.551, "beta": 108.36}, "sites": [["Hf", "4i", 0.1847, 0, 0.1381], ["Pt", "4i", 0.0073, 0, 0.264], ["Pt", "4i", 0.2105, 0, 0.6587], ["Pt", "4i", 0.3889, 0, 0.1223], ["Al", "4i", 0.4055, 0, 0.6004]], "relaxed_in": "r²SCAN", "starting_structure": "a calculated one from the Alexandria database"}, "ground_state": {"method": "r²SCAN", "program": "dft", "energy_above_hull_meV_per_atom": 108, "magnetic_order": "none"}, "notes_on_the_results": {"notes": ["The plasma frequency is 4.32 eV along b, 3.87 at 20° from a and 2.97 at 20° from the normal to the ab plane, with a root mean square of 3.76. On their own k-mesh, these sums have 0.31 states per eV and atom at the Fermi level.", "The resistivity times λ is 15.9 × 10⁻¹⁶ Ω m² along b, 18.4 at 18° from a and 30.3 at 18° from the normal to the ab plane, with a harmonic mean of 19.9."]}, "run_times": {"this_property": ["r²SCAN single point with band energies, 5 runs (10 atoms, 315 k-points): from 16 s (bands at 119 k-points) to 48 s (bands at 320 k-points) on 16 vCPUs (Intel Xeon), summing to 3.0 min.", "BoltzTraP2, band interpolation and Boltzmann transport, 3 runs (10 atoms): from 4 s (4 bands, 119 irreducible k-points) to 5 s (5 bands, 894 irreducible k-points) on 4 vCPUs (AMD EPYC), summing to 13 s.", "Together these used 49 vCPU-minutes."]}}